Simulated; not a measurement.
{"fragment": "Ir(CH2CHCH2)(CO)3", "formula": "IrC6H5O3", "face": "Ir(211)", "about": "Part of a network of reactions for the thermal atomic layer deposition of Ir on itself. The slab was cut from the crystal at rev-vdW-DF2's lattice (a = 3.859 Å), and is 8.5 Å thick, with its lowest 50% of atoms held. It has (111) terraces three atoms wide, between (100) steps. In rev-vdW-DF2's tests of this slab with Cl, CO and an adatom, a finer k-mesh than the energies' moved an energy of adsorption by up to 0.008 eV (0.4%), a wider cell (where the site was the same) by 0.009 eV (0.5%), and more held layers by 0.02 eV (1.2%), where the percentages are of those energies' mean size.", "method": "Plane-wave PAW DFT. rev-vdW-DF2 made the structures and vibrations, from starts that learned potentials proposed, and r²SCAN+rVV10, optB88-vdW and RPBE are single points on those structures. optB88-vdW is close kin to rev-vdW-DF2, so their agreement shows little, and RPBE has no dispersion, so it binds large fragments too weakly. A star marks what is adsorbed. Each fragment is alone in its cell on a clean face, where a film that grows is crowded and rough. Energies are electronic, with no zero-point energy unless they say so. The slab is Ir120, with its lowest 60 atoms held, in a cell of 1.82 nm² by 27.5 Å, with a dipole correction. Its k-mesh is 2×2 shifted for structures and 2×2 shifted for energies, which are extrapolated from a Gaussian smearing of 0.2 eV. Each energy had a search for lower electronic states. rev-vdW-DF2's also tested for a magnet, and the other methods have spin only where it found one. Free molecules and solids were relaxed in rev-vdW-DF2 too, in cells and meshes of their own, and each method has one cutoff for them and the slab. Atoms count as bonded within 1.22 times the sum of their covalent radii plus 0.1 Å, and hollows of different stacking aren't told apart. Wavenumbers are with the slab held still, so by the reduced mass the stretch of a bond to one of its atoms is too low, by up to about half where that atom is much the lighter.", "search": "The learned potential PET-MAD relaxed 112 starts, which were made by bringing the free molecule down onto the face, and as that could put its centre on the slab, 72 more that were docked. It then tried 96 changes to the lowest. Another learned potential relaxed 144 more starts. DFT relaxed 6 of the proposed structures. Its state came from none of those searches' starts, but from a second search or a saddle's descent.", "known_errors": ["Against 9 binding energies of H, O and small molecules on Ru, Rh and Ir, derived from measurements, the mean absolute error was 0.33 eV (29% of the mean size) in rev-vdW-DF2, 0.49 (43%) in r²SCAN+rVV10, 0.33 (29%) in optB88-vdW and 0.29 (25%) in RPBE. In rev-vdW-DF2, all of them were too strong. RPBE's error is mostly that of NH₃ and two alkanes, which it binds too weakly or not at all. In rev-vdW-DF2, 7 differences between them of over 0.2 eV (0.61 on average) were 25% off, and 100% had the right sign. So rev-vdW-DF2 missed our pass mark (0.2 eV and 25%, with differences under 50% off and 85% right in sign). Trends between faces are barely tested. No measured case had a halogen, a precursor or a large ligand, or was on Mo or a compound.", "In all 26 whole reactions that were checked against tabulated enthalpies (of metal halides, carbonyls and RuO₄), all four methods put the way from the gaseous precursor to the film too far uphill, by a mean 1.6 to 1.9 eV a molecule (47% to 57% of the mean size). Their spread doesn't show this error, and how it's shared among the steps is unknown.", "A random 75 early fragments were searched again, about three times as hard and from another seed. In rev-vdW-DF2 that found a state over 0.1 eV lower (3% of a mean formation energy) in 6 of them, by at most 0.8 eV. The larger ones among them had had about 50 to 65 starts on PET-MAD, where later ones have 112."], "first_starts_that_became_something_else_on_PET-MAD": {"Ir(CH2CHCH2)(CO)2* + CO*": 21, "Ir(CH2CHCH2)(CO)* + 2 CO*": 20, "Ir(CH2CCH2)(CO)3* + H*": 3, "Ir(CH2CHCH)(CO)3* + H*": 1}, "adsorption_energy_eV": {"reaction": "Ir(CH2CHCH2)(CO)3(g) → Ir(CH2CHCH2)(CO)3*", "rev-vdW-DF2": -4.56, "r²SCAN+rVV10": -5.27, "optB88-vdW": -4.42, "RPBE": -2.2, "range": "3.07 eV, 75% of their mean size (0.85 eV without RPBE)", "signs": "agree"}, "formation_energy_eV": {"reaction": "Ir(solid) + 6 CH4(g) + 3 H2O(g) → Ir(CH2CHCH2)(CO)3* + 12.5 H2(g)", "rev-vdW-DF2": 5.14, "r²SCAN+rVV10": 5.62, "optB88-vdW": 4.97, "RPBE": 7.72, "range": "2.75 eV, 47% of their mean size (0.65 eV without RPBE)", "signs": "agree"}, "desorption": {"about": "Whole, by detailed balance with an ideal gas, assuming that every collision sticks with no barrier, on 15 sites a nm². It may react sooner. The adsorbate's atoms vibrate harmonically on a rigid slab, with imaginary modes and those under 50 cm⁻¹ raised to that, which understates the entropy of what is loosely bound.", "°C": [200, 300, 400], "rev-vdW-DF2_zero_point_change_on_adsorbing_eV": -0.06, "free_energy_of_adsorption_at_10_Pa_eV": {"rev-vdW-DF2": [-3.03, -2.7, -2.38], "r²SCAN+rVV10": [-3.74, -3.41, -3.09], "optB88-vdW": [-2.89, -2.56, -2.23], "RPBE": [-0.67, -0.35, -0.02]}, "log10_rate_constant_per_s": {"rev-vdW-DF2": [-28.6, -20.2, -14.2], "r²SCAN+rVV10": [-36.2, -26.4, -19.6], "optB88-vdW": [-27.1, -18.9, -13.1], "RPBE": [-3.5, 0.6, 3.4], "range": [32.7, 27.0, 23.0], "range_without_RPBE": [9.1, 7.5, 6.5]}}, "in_rev-vdW-DF2": {"bonded": "Ir to 4 Ir; C to 2 Ir; C to 1 Ir (×4)", "bonds_to_the_slab_Å": {"Ir1–Ir(s)": [2.65, 2.78, 2.79, 3.07], "C2–Ir(s)": [2.14, 2.49], "C5–Ir(s)": [2.19], "C10–Ir(s)": [1.98], "C12–Ir(s)": [2.0], "C14–Ir(s)": [1.99]}, "own_bonds_Å": {"C2–H3": 1.15, "C2–C5": 1.45, "Ir1–C7": 2.17, "C5–C7": 1.47, "Ir1–C10": 2.12, "C10–O11": 1.19, "Ir1–C12": 2.11, "C12–O13": 1.18, "Ir1–C14": 2.07, "C14–O15": 1.19}, "bader_charge_e": -0.51, "bader_charges_e": {"Ir1": 0.41, "C2": -0.19, "C5": -0.07, "C7": -0.1, "C10": 0.76, "O11": -1.06, "C12": 0.83, "O13": -1.06, "C14": 0.79, "O15": -1.08}, "work_function_eV": {"clean": 5.53, "with_it": 5.51}, "d_band_centre_of_the_bonded_atoms_when_clean_eV": -2.09, "largest_move_of_a_slab_atom_Å": 0.25, "wavenumbers_cm-1": "43 61 78 90 97 121 137 188 202 220 225 245 277 323 345 357 378 394 400 408 429 434 464 479 550 704 762 868 944 958 1003 1069 1167 1174 1313 1385 1415 1762 1765 1799 2465 2957 3011 3048 3054", "poses_and_their_eV_above_it_on_the_structures_mesh": [["Ir to 4 Ir; C to 2 Ir; C to 1 Ir (×4)", 0.0], ["Ir to 4 Ir; C to 1 Ir (×3); C to 2 Ir; H to 1 Ir", 0.58], ["Ir to 3 Ir; C to 1 Ir (×3); C to 2 Ir; H to 1 Ir", 0.78], ["Ir to 3 Ir; C to 2 Ir; C to 1 Ir (×3)", 0.92]], "structure_Å": "Ir1 0.00 0.00 1.12; C2 -1.62 -3.84 1.89; H3 -1.22 -4.91 1.95; H4 -2.50 -3.74 2.54; C5 -0.60 -2.82 1.82; H6 0.39 -3.19 1.52; C7 -0.60 -1.53 2.53; H8 0.21 -1.47 3.28; H9 -1.57 -1.30 2.99; C10 -1.87 0.78 1.76; O11 -2.16 1.28 2.79; C12 0.85 1.92 1.39; O13 0.83 2.50 2.41; C14 1.90 -0.75 1.46; O15 2.47 -1.10 2.43; Ir(s) -0.32 0.38 -1.48; Ir(s) 1.53 2.14 -0.48; Ir(s) 2.19 -0.58 -0.51; Ir(s) -2.59 -0.04 0.10; Ir(s) -1.92 -2.75 0.07; Ir(s) -1.47 -5.48 0.03"}, "doubts": ["Some of these results are doubtful; see the notes after them."], "notes_on_the_results": {"doubts": ["In DFT 2 of its 6 starts didn't stay whole, and the lowest of those became Ir(CH2CHCH2)(CO)* + 2 CO*, so this minimum may be a high and short-lived one, whose energy is no guide to how strongly the face binds it."]}, "run_times": ["a search for a fragment's poses with the learned potential PET-MAD (135 atoms): 3,996 s on 16 vCPUs (Intel Xeon).", "relaxations with a learned potential, and not DFT (135 atoms): 78 s on one shared H100.", "rev-vdW-DF2 relaxation of a slab, 7 runs (120 to 135 atoms): 117 to 6,671 s each on 16 vCPUs (AMD EPYC, AMD EPYC 9755, Intel Xeon).", "rev-vdW-DF2 single point on a slab, with a search for lower electronic states, 3 runs (120 to 135 atoms): 104 to 868 s each on 16 vCPUs (AMD EPYC, Intel Xeon 6975P-C).", "r²SCAN+rVV10 single point on a slab, with a search for lower electronic states, 2 runs (120 to 135 atoms): 311 to 702 s each on 16 vCPUs (AMD EPYC, AMD EPYC 9755).", "optB88-vdW single point on a slab, with a search for lower electronic states, 2 runs (120 to 135 atoms): 120 to 244 s each on 16 vCPUs (AMD EPYC, AMD EPYC 9755).", "RPBE single point on a slab, with a search for lower electronic states, 2 runs (120 to 135 atoms): 76 to 169 s each on 16 vCPUs (AMD EPYC, AMD EPYC 9755).", "rev-vdW-DF2 force constants of an adsorbate by finite differences in the DFT code, 3 runs (135 atoms): 1,358 to 2,933 s each on 16 vCPUs (AMD EPYC, AMD EPYC 9755, Intel Xeon 6975P-C)."]}